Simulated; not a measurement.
{"formula": "SrSc2O4", "space_group": "Cmcm", "property": "surface energy and band edges", "of": {"face": "(0 0 1)", "terminations": ["O, with Sc at 0.36 Å beneath it as cut", "SrO, with O at 1.54 Å beneath it as cut"]}, "method": {"name": "r²SCAN on a slab, with HSE06 for the band edges that are marked so", "program": "dft", "known_error": "In our tests on ten faces, ionisation energies were on average 0.4 eV off in HSE06 and 0.8 in r²SCAN, and up to 1.1 and 1.7 too low (MgO), and seven faces' affinities 0.3 and 0.4 eV off on average, and up to 0.9 and 1.2; the surface energy is untested."}, "notes": ["The band edges are the crystal's own, and leave out the face's states in the gap, which either side may hold.", "The cut breaks 18.1 Sr–O (2.57 to 2.89 Å) and 6.0 Sc–O (2.04 Å) bonds per nm², for the two new faces together.", "The slab's two sides differ, so its energy and stress are their means, and any pair of numbers is in the order of the terminations.", "The slab is bare and stoichiometric. A learned potential (PET-OMat) chose its cut and starting positions, from which r²SCAN relaxed it, with its middle held. A reconstruction may have been missed.", "The remaining notes are on the crystal's structure and ground state.", "The gap in r²SCAN is typically 20 to 30% too narrow, by our tests."], "caution": "The crystal's structure or ground state is in some doubt; see the notes after the results.", "structure": {"cell": {"a": 3.179, "b": 10.447, "c": 10.6}, "sites": [["Sr", "4c", 0, 0.1115, 0.25], ["Sc", "8f", 0, 0.3649, 0.0706], ["O", "4a", 0, 0, 0], ["O", "4c", 0, 0.4355, 0.25], ["O", "8f", 0, 0.2629, 0.6045]], "relaxed_in": "r²SCAN", "starting_structure": "a calculated one from the Materials Project", "slab": {"atoms": 28, "thickness_A": 21.2, "surface_cell": {"a": 3.18, "b": 5.46, "gamma": 73.1}}}, "values": {"mean_surface_energy_J_per_m2": 1.29, "ionisation_energy_eV": [6.07, 4.0], "electron_affinity_eV": [2.75, 0.68], "ionisation_energy_hse06_eV": [6.74, 4.75], "electron_affinity_hse06_eV": [2.28, 0.28], "filled_surface_states_above_valence_top_eV": 0.17, "mean_tensile_surface_stress_averaged_over_directions_N_per_m": -0.4, "outer_atoms_move_out_from_slab_middle_A": [{"O": -0.04}, {"Sr": -0.12, "O": -0.1}]}, "ground_state": {"method": "r²SCAN", "program": "dft", "energy_above_hull_meV_per_atom": 32, "magnetic_order": "none"}, "notes_on_the_results": {"notes": ["The remaining notes are on the crystal's structure and ground state.", "The crystal lies 32 meV per atom above another structure of this formula, one from the Materials Project in space group Pnma."]}, "run_times": {"this_property": ["The learned potential PET-OMat, first guess at the structure, which DFT may not use (14 atoms): 8 s on 4 vCPUs (AMD EPYC).", "The learned potential PET-OMat, screening and relaxations of candidate slabs, 3 runs (at most 128 atoms): from 49 s (1 face) to 4.3 min (13 faces) on 16 vCPUs (AMD EPYC), summing to 6.5 min.", "r²SCAN relaxation in a fixed cell (70 atoms, 6 k-points, cell with vacuum, 5 steps): 28 s on 16 vCPUs (AMD EPYC).", "r²SCAN single point, 2 runs: 13 s (14 atoms, 66 k-points) and 68 s (70 atoms, 6 k-points, cell with vacuum) on 4 vCPUs.", "r²SCAN relaxation in a fixed cell, 4 runs (cell with vacuum): from 16 s (28 atoms, 18 k-points, 5 steps) to 56 s (112 atoms, 6 k-points, 6 steps) on 16 vCPUs (AMD EPYC), summing to 2.7 min.", "r²SCAN relaxation in a fixed cell (14 atoms, 18 k-points, cell with vacuum, 5 steps): 17 s on 4 vCPUs (AMD EPYC).", "r²SCAN single point, 5 runs (cell with vacuum): from 13 s (70 atoms, 4 k-points) to 40 s (112 atoms, 6 k-points) on 16 vCPUs (AMD EPYC), summing to 2.4 min.", "r²SCAN single point, 6 runs: from 11 s (14 atoms, 64 k-points) to 46 s (28 atoms, 28 k-points, cell with vacuum) on 4 vCPUs (AMD EPYC), summing to 2.4 min.", "r²SCAN single point with band energies, 3 runs (cell with vacuum): from 56 s (112 atoms, 6 k-points, bands at 14 k-points) to 1.8 min (154 atoms, 4 k-points, bands at 12 k-points) on 16 vCPUs, summing to 3.7 min.", "r²SCAN single point with band energies, 2 runs (14 atoms, bands at 1 k-point): 7 s (40 k-points) and 8 s (48 k-points) on 4 vCPUs (AMD EPYC).", "HSE06 single point with band energies (14 atoms, 48 k-points, bands at 1 k-point): 12 s on 16 vCPUs (AMD EPYC).", "HSE06 single point, 3 runs (cell with vacuum): from 17 s (14 atoms, 16 k-points) to 3.3 min (98 atoms, 4 k-points) on 16 vCPUs, summing to 4.6 min.", "Together these used 5.8 vCPU-hours.", "These runs were for 3 cuts of its faces together."]}}